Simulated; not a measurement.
{"fragment": "RuOCp", "formula": "RuC5H5O", "abbreviations": {"Cp": "cyclopentadienyl, C5H5"}, "face": "Ru(0001)", "about": "Part of a network of reactions for the thermal atomic layer deposition of Ru on itself. The slab was cut from the crystal at rev-vdW-DF2's lattice (a = 2.711, c = 4.276 Å), and is 6.4 Å thick, with its lowest 50% of atoms held. In rev-vdW-DF2's tests of this slab with Cl, CO and an adatom, a finer k-mesh than the energies' moved an energy of adsorption by up to 0.01 eV (0.5%), a wider cell (where the site was the same) by 0.01 eV (0.6%), and more held layers by 0.07 eV (3.3%), where the percentages are of those energies' mean size.", "method": "Plane-wave PAW DFT. rev-vdW-DF2 made the structures and vibrations, from starts that learned potentials proposed, and r²SCAN+rVV10, optB88-vdW and RPBE are single points on those structures. optB88-vdW is close kin to rev-vdW-DF2, so their agreement shows little, and RPBE has no dispersion, so it binds large fragments too weakly. A star marks what is adsorbed. Each fragment is alone in its cell on a clean face, where a film that grows is crowded and rough. Energies are electronic, with no zero-point energy unless they say so. The slab is Ru64, with its lowest 32 atoms held, in a cell of 1.02 nm² by 25 Å, with a dipole correction. Its k-mesh is 2×2 shifted for structures and 3×3 shifted for energies, which are extrapolated from a Gaussian smearing of 0.2 eV. Each energy had a search for lower electronic states. rev-vdW-DF2's also tested for a magnet, and the other methods have spin only where it found one. Free molecules and solids were relaxed in rev-vdW-DF2 too, in cells and meshes of their own, and each method has one cutoff for them and the slab. Atoms count as bonded within 1.22 times the sum of their covalent radii plus 0.1 Å, and hollows of different stacking aren't told apart. Wavenumbers are with the slab held still, so by the reduced mass the stretch of a bond to one of its atoms is too low, by up to about half where that atom is much the lighter.", "search": "The learned potential PET-MAD relaxed 64 starts, which were made by docking it at random sites. It then tried 32 changes to the lowest. Another learned potential relaxed 96 more starts. DFT relaxed 5 of the proposed structures.", "known_errors": ["Against 9 binding energies of H, O and small molecules on Ru, Rh and Ir, derived from measurements, the mean absolute error was 0.33 eV (29% of the mean size) in rev-vdW-DF2, 0.49 (43%) in r²SCAN+rVV10, 0.33 (29%) in optB88-vdW and 0.29 (25%) in RPBE. In rev-vdW-DF2, all of them were too strong. RPBE's error is mostly that of NH₃ and two alkanes, which it binds too weakly or not at all. In rev-vdW-DF2, 7 differences between them of over 0.2 eV (0.61 on average) were 25% off, and 100% had the right sign. So rev-vdW-DF2 missed our pass mark (0.2 eV and 25%, with differences under 50% off and 85% right in sign). Trends between faces are barely tested. No measured case had a halogen, a precursor or a large ligand, or was on Mo or a compound.", "In all 26 whole reactions that were checked against tabulated enthalpies (of metal halides, carbonyls and RuO₄), all four methods put the way from the gaseous precursor to the film too far uphill, by a mean 1.6 to 1.9 eV a molecule (47% to 57% of the mean size). Their spread doesn't show this error, and how it's shared among the steps is unknown.", "A random 75 early fragments were searched again, about three times as hard and from another seed. In rev-vdW-DF2 that found a state over 0.1 eV lower (3% of a mean formation energy) in 6 of them, by at most 0.8 eV. The larger ones among them had had about 50 to 65 starts on PET-MAD, where later ones have 112."], "formation_energy_eV": {"reaction": "Ru(solid) + 5 CH4(g) + H2O(g) → RuO(Cp)* + 8.5 H2(g)", "rev-vdW-DF2": 4.98, "r²SCAN+rVV10": 5.44, "optB88-vdW": 4.87, "RPBE": 6.63, "range": "1.76 eV, 32% of their mean size (0.57 eV without RPBE)", "signs": "agree"}, "in_rev-vdW-DF2": {"bonded": "Ru to 4 Ru; O to 3 Ru", "bonds_to_the_slab_Å": {"Ru1–Ru(s)": [2.53, 2.55, 3.06, 3.1], "O12–Ru(s)": [2.04, 2.04, 2.17]}, "own_bonds_Å": {"Ru1–C2": 2.19, "Ru1–C4": 2.21, "C2–C4": 1.44, "Ru1–C6": 2.22, "C4–C6": 1.43, "Ru1–C8": 2.23, "C6–C8": 1.43, "Ru1–C10": 2.2, "C2–C10": 1.44, "C8–C10": 1.43, "Ru1–O12": 2.09}, "bader_charge_e": -0.51, "bader_charges_e": {"Ru1": 0.51, "C2": -0.1, "C4": -0.09, "C6": -0.09, "C8": -0.09, "C10": -0.1, "O12": -0.92}, "work_function_eV": {"clean": 5.3, "with_it": 4.28}, "d_band_centre_of_the_bonded_atoms_when_clean_eV": -1.46, "largest_move_of_a_slab_atom_Å": 0.13, "wavenumbers_cm-1": "31 52 65 75 113 140 321 339 345 363 380 436 553 567 789 796 806 806 823 876 880 986 987 1039 1041 1096 1241 1332 1339 1396 1396 3129 3132 3141 3149 3155", "poses_and_their_eV_above_it_on_the_structures_mesh": [["Ru to 4 Ru; O to 3 Ru", 0.0], ["Ru to 3 Ru; O to 2 Ru", 0.0]], "structure_Å": "Ru1 0.00 0.00 2.10; C2 -1.11 -1.41 3.36; H3 -1.93 -2.03 3.01; C4 -1.21 -0.10 3.93; H5 -2.13 0.47 4.06; C6 0.10 0.33 4.29; H7 0.37 1.30 4.70; C8 1.03 -0.71 3.94; H9 2.11 -0.68 4.06; C10 0.28 -1.78 3.36; H11 0.69 -2.72 3.00; O12 0.65 1.84 1.35; Ru(s) 0.75 -1.27 0.02; Ru(s) -0.72 1.19 -0.01; Ru(s) 2.10 1.11 0.11; Ru(s) -1.96 -1.14 0.05; Ru(s) 0.70 3.58 0.06"}, "run_times": ["a search for a fragment's poses with the learned potential PET-MAD (76 atoms): 275 s on 16 vCPUs (AMD EPYC).", "relaxations with a learned potential, and not DFT (76 atoms): 15 s on one shared H100.", "rev-vdW-DF2 relaxation of a slab, 6 runs (64 to 76 atoms): 29 to 394 s each on 16 vCPUs (AMD EPYC).", "rev-vdW-DF2 single point on a slab, with a search for lower electronic states, 4 runs (64 to 76 atoms): 18 to 319 s each on 16 vCPUs (AMD EPYC).", "r²SCAN+rVV10 single point on a slab, with a search for lower electronic states, 2 runs (64 to 76 atoms): 115 to 116 s each on 16 vCPUs (AMD EPYC).", "optB88-vdW single point on a slab, with a search for lower electronic states, 2 runs (64 to 76 atoms): 35 to 44 s each on 16 vCPUs (AMD EPYC).", "RPBE single point on a slab, with a search for lower electronic states, 2 runs (64 to 76 atoms): 31 to 44 s each on 16 vCPUs (AMD EPYC).", "rev-vdW-DF2 force constants of an adsorbate by finite differences in the DFT code, 2 runs (76 atoms): 532 to 556 s each on 16 vCPUs (AMD EPYC)."]}